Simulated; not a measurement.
{"formula": "HfCo6Ga5", "space_group": "Cmmm", "property": "a calculation that gave no result", "of": {"calculation": "magnetocrystalline anisotropy", "settings": {"functional": "r2SCAN", "self-consistent": false}}, "method": {"name": "magnetocrystalline anisotropy, for the crystal as relaxed in r²SCAN", "program": "dft"}, "notes": ["The remaining notes are on the crystal's structure and ground state.", "r²SCAN puts the magnetic metals Cr, Fe and Co too low in energy beside many of their compounds, so one that has been made can seem unstable, most of all where that element is among its competing phases.", "r²SCAN can give a metal moments that are too large, or that the real one lacks, and can choose the wrong order."], "structure": {"cell": {"a": 4.155, "b": 12.476, "c": 5.714}, "sites": [["Hf", "2a", 0, 0, 0], ["Co", "4l", 0, 0.5, 0.2647], ["Co", "8n", 0, 0.1707, 0.2562], ["Ga", "2d", 0, 0, 0.5], ["Ga", "4i", 0, 0.3345, 0], ["Ga", "4j", 0, 0.3344, 0.5]], "relaxed_in": "r²SCAN", "starting_structure": "a calculated one from the Alexandria database"}, "ground_state": {"method": "r²SCAN", "program": "dft", "energy_above_hull_meV_per_atom": 22, "magnetic_order": "antiferromagnetic"}, "notes_on_the_results": {"notes": ["The anisotropy is not settled, since the spins' response to spin–orbit coupling comes out unstable. An unstable response may be the method's fault, or the calculated collinear order may be no minimum."]}, "run_times": {"this_calculation": ["r²SCAN single point with force-theorem magnetic anisotropy, stopped by an error, 3 runs (12 atoms, 315 k-points, spin-polarised): 76 s to 2.6 min each on 16 vCPUs (AMD EPYC), summing to 5.5 min."]}}